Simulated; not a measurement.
{"material": "amorphous SiO₂/largely crystalline HfO₂ with an oxide layer of 75% Zr and 25% Nd", "family": "dipole layers between amorphous silica and largely crystalline hafnia", "design": {"dopant": "Zr", "codopant": "Nd", "share": 25}, "added_cations_1e14_per_cm2": {"Nd": 1.81, "Zr": 5.44}, "method": "Learned potentials made this structure. NEP89 quenched the two films, and PET-MAD relaxed them, and then, with every mass set to 25 u, melted the middle of the stack at 5000 K, held it at 3200 K for 4.5 ps, cooled it to 1400 K in 9 ps and then to 100 K, and relaxed it. r²SCAN in our DFT code at 500 eV (PAW, Γ point, dipole correction) then relaxed it for up to 12 steps, towards 0.12 eV/Å. Atoms tagged 0 stayed where the potentials put them, and those tagged 2 moved as one body. The undoped stacks' and crystalline oxides' values were calculated beforehand in our DFT code, with the same PAW files. A threshold shift is the vacuum step of a blank, which is the same stack with a layer of HfO₂, less this stack's. The learned potential is poor for open 4f shells, so it melted La in place of Nd, and only the DFT relaxation tells the two apart. There Nd is trivalent, with its 4f electrons held in the core, so their levels are left out of the gap.", "check_against_measurements": "This method missed its check: for six elements, differences between mean shifts were 0.32 V off, where 0.25 was allowed and predicting no change gives 0.44. That supports a large change's direction, and not its size. The other quantities are unchecked. No measured shift was compared for Nd. No measured shift was compared for Zr.", "limits": "There is no silicon channel, gate metal or fixed charge, and the layer was put at the interface by hand. The potentials have no explicit long-range electrostatics. PET-MAD's energies favour large dipoles more than r²SCAN's do, so it probably exaggerates differences between layers. The slab's free faces can set its gap. The melt's height is fixed by an assumed volume for each oxide, which the added thickness mostly repeats.", "note": "This is one small glass. Its step scatters from glass to glass by 0.6 to 1.2 V, depending on the layer, so only the mean of many is a prediction. A state's shares are as our DFT code divides it among the atoms, and another division would give other shares.", "caution": "Some of these results are doubtful; see the notes after them.", "zero_of_the_shifts": "The blank only adds HfO₂ to HfO₂, which should shift nothing, yet its vacuum step lies 0.26 ± 0.05 V from that of the stack with no layer, for an unknown cause. So the zero of these shifts is unsure by about that much, and those from the blank were mostly more negative than the measured ones. This layer's mean shift is negative from the blank and positive from the stack with no layer, so the calculation doesn't show which way it moves a threshold.", "threshold_shift_of_all_cells_V": {"mean": -0.208, "standard_error": 0.073, "cells": 128, "mean_from_the_stack_with_no_layer": 0.056}, "r2SCAN": {"vacuum_step_hafnia_less_silica_eV": -0.518, "slab_gap_eV": 3.882, "highest_filled_state_shares": {"Si": 0.04, "O": 0.95, "Hf": 0.0, "Zr": 0.01, "Nd": 0.0}, "lowest_empty_state_shares": {"Si": 0.36, "O": 0.61, "Hf": 0.0, "Zr": 0.03, "Nd": 0.0}, "threshold_shift_V": -1.503, "largest_force_left_eV_per_angstrom": 0.282, "dopants": {"Nd": {"effective_coordination_number": 5.27, "oxygen_bond_angstrom": 2.379, "share_of_its_oxygens_on_Si": 0.36, "share_of_its_oxygens_on_Hf": 0.55}, "Zr": {"effective_coordination_number": 4.93, "oxygen_bond_angstrom": 2.05, "share_of_its_oxygens_on_Si": 0.5, "share_of_its_oxygens_on_Hf": 0.46}}, "Si_O_Si_bridges": 39, "oxygens_on_one_Si": 17, "O_O_bonds": 0}, "structure_from_the_learned_potentials": {"cell_angstrom": [10.5, 10.5, 29.0], "elements": "Si O O Si O O Si O O O O O O O O O O O Si Si O Si O O O O Si Si O O Si O O Si Si O Si O Si Si O O O O Si Si O O O O O O O Si Si O O O Si Si Si O O Si O O O Si O O O Si O Hf Hf O Hf O O O Hf O O Hf O O O O O O Hf Hf Hf O O O O Hf O Hf Hf O O Hf Hf O O Hf O Hf Hf O Hf O Hf O Hf O O O O O Hf O O Hf O O O Hf O O O O O O O O O O O Hf O Hf Zr Zr Zr O O O O O Nd O O O O Zr O O Nd O O Zr O Zr O", "tags": "11011001011100100110111101100100010001010000011110010010001101101000101011122212211221222112121122221112122112222112111122112212112121122122111211111111111111111111111", "positions_angstrom": [[5.162, 9.411, 10.88], [3.371, 6.65, 9.691], [6.627, 9.704, 5.286], [2.118, 5.338, 12.991], [8.626, 6.097, 11.767], [6.718, 4.893, 7.48], [4.509, 2.993, 8.193], [5.919, 2.864, 8.967], [7.6, 8.615, 7.578], [2.412, 5.494, 14.607], [6.102, 6.429, 11.963], [6.529, 9.18, 10.04], [5.556, 5.339, 5.142], [1.045, 4.351, 5.803], [4.138, 10.068, 9.82], [8.348, 3.036, 8.143], [1.243, 9.675, 5.417], [7.359, 4.511, 10.209], [2.716, 7.55, 10.878], [0.204, 8.68, 6.193], [4.945, 7.645, 14.198], [8.473, 0.758, 15.374], [5.576, 10.283, 12.192], [1.449, 8.341, 10.188], [4.457, 6.346, 7.262], [8.206, 3.045, 12.624], [6.071, 6.603, 13.618], [7.862, 9.688, 6.363], [9.864, 2.401, 6.106], [2.107, 6.734, 12.133], [4.021, 10.445, 8.302], [7.293, 3.114, 5.695], [2.915, 6.08, 5.169], [0.074, 3.301, 9.47], [3.371, 5.82, 8.325], [4.822, 3.277, 6.613], [7.117, 3.914, 8.723], [0.159, 0.129, 12.513], [1.555, 5.878, 6.059], [7.276, 6.027, 10.907], [3.652, 4.265, 8.742], [3.831, 10.454, 5.182], [1.917, 5.953, 7.64], [3.85, 1.557, 8.392], [6.113, 4.17, 6.141], [9.956, 0.681, 11.22], [7.166, 6.846, 9.524], [8.402, 4.985, 14.817], [8.33, 6.975, 16.672], [1.891, 1.73, 6.035], [5.171, 9.845, 7.321], [10.371, 2.344, 10.732], [8.015, 0.734, 6.851], [0.844, 2.901, 6.539], [8.605, 6.562, 15.125], [9.223, 9.119, 5.685], [2.683, 10.059, 7.467], [0.941, 3.118, 8.153], [0.173, 9.012, 9.411], [7.648, 8.348, 9.191], [2.395, 0.167, 5.98], [4.07, 8.319, 11.466], [8.345, 0.733, 11.278], [8.362, 2.306, 6.672], [0.072, 0.066, 9.824], [4.749, 7.971, 5.263], [0.517, 7.113, 5.801], [4.431, 6.442, 5.648], [9.176, 8.431, 9.744], [0.293, 8.938, 7.8], [10.209, 4.723, 9.959], [5.069, 9.499, 5.722], [4.503, 9.184, 18.186], [6.272, 1.892, 19.705], [9.03, 0.479, 18.66], [3.748, 9.093, 22.038], [4.865, 7.344, 22.327], [6.23, 0.341, 23.799], [2.257, 7.449, 19.4], [3.746, 5.598, 22.038], [4.863, 0.343, 22.324], [0.66, 4.636, 12.903], [5.192, 5.607, 18.064], [7.529, 9.087, 23.428], [3.748, 2.095, 22.036], [10.315, 7.291, 20.245], [8.998, 5.59, 22.039], [6.274, 2.087, 21.841], [8.673, 0.337, 23.85], [2.652, 9.578, 13.607], [9.028, 7.239, 18.528], [2.28, 9.091, 23.432], [1.432, 5.632, 19.619], [3.424, 3.845, 23.851], [8.247, 5.393, 19.254], [7.474, 7.251, 14.156], [8.673, 3.836, 23.848], [4.862, 3.846, 22.325], [8.678, 7.339, 23.856], [7.525, 2.086, 23.425], [1.066, 5.853, 16.117], [7.599, 3.882, 17.236], [2.45, 2.54, 14.777], [2.277, 2.094, 23.427], [6.318, 5.779, 19.684], [0.981, 3.844, 23.8], [8.999, 9.087, 22.038], [1.106, 9.051, 19.726], [0.115, 3.938, 16.462], [10.117, 7.339, 22.33], [10.113, 3.838, 22.325], [1.028, 9.082, 21.847], [7.528, 5.588, 23.428], [2.254, 0.203, 19.248], [5.791, 9.095, 19.718], [3.429, 7.346, 23.858], [1.376, 2.137, 19.623], [0.045, 5.829, 18.085], [5.003, 1.923, 18.145], [4.964, 0.389, 20.303], [6.276, 9.085, 21.843], [6.236, 7.339, 23.801], [4.057, 3.852, 18.099], [0.019, 3.832, 20.023], [6.231, 3.842, 23.799], [2.277, 5.594, 23.43], [10.458, 1.959, 18.113], [1.024, 2.087, 21.843], [2.578, 5.304, 17.54], [9.32, 3.882, 18.221], [6.275, 5.589, 21.843], [4.807, 3.691, 16.12], [1.026, 5.588, 21.845], [5.409, 3.835, 19.994], [10.387, 0.409, 20.252], [3.423, 0.345, 23.849], [8.997, 2.086, 22.035], [1.877, 7.67, 16.304], [0.986, 7.338, 23.806], [0.982, 0.343, 23.8], [7.297, 10.491, 19.502], [6.875, 3.854, 15.487], [5.018, 7.281, 20.291], [10.113, 0.338, 22.325], [3.574, 0.426, 17.47], [9.489, 4.343, 11.975], [1.101, 2.121, 16.127], [5.408, 2.223, 13.503], [10.074, 1.047, 15.235], [3.305, 4.382, 12.493], [10.18, 6.945, 14.891], [7.971, 10.376, 14.105], [0.692, 9.412, 14.529], [2.597, 3.891, 19.76], [1.88, 0.202, 16.389], [7.216, 7.724, 19.19], [4.532, 10.254, 15.763], [4.05, 3.501, 14.156], [8.175, 2.341, 19.197], [10.027, 9.091, 18.394], [3.988, 7.289, 16.846], [2.512, 2.372, 17.737], [7.594, 2.082, 15.014], [7.197, 1.336, 12.872], [8.236, 0.216, 16.849], [4.48, 9.611, 13.933], [5.71, 5.148, 14.238]]}, "structure_after_r2SCAN": {"cell_angstrom": [10.5, 10.5, 29.0], "elements": "Si O O Si O O Si O O O O O O O O O O O Si Si O Si O O O O Si Si O O Si O O Si Si O Si O Si Si O O O O Si Si O O O O O O O Si Si O O O Si Si Si O O Si O O O Si O O O Si O Hf Hf O Hf O O O Hf O O Hf O O O O O O Hf Hf Hf O O O O Hf O Hf Hf O O Hf Hf O O Hf O Hf Hf O Hf O Hf O Hf O O O O O Hf O O Hf O O O Hf O O O O O O O O O O O Hf O Hf Zr Zr Zr O O O O O Nd O O O O Zr O O Nd O O Zr O Zr O", "tags": "11011001011100100110111101100100010001010000011110010010001101101000101011122212211221222112121122221112122112222112111122112212112121122122111211111111111111111111111", "positions_angstrom": [[5.249, 9.38, 10.807], [3.463, 6.694, 9.644], [6.627, 9.704, 5.286], [2.364, 5.2, 12.739], [8.746, 6.099, 11.68], [6.718, 4.893, 7.48], [4.509, 2.993, 8.193], [5.916, 2.864, 8.962], [7.6, 8.615, 7.578], [2.798, 5.288, 14.335], [6.237, 6.6, 11.82], [6.608, 9.159, 9.988], [5.556, 5.339, 5.142], [1.045, 4.351, 5.803], [4.189, 10.058, 9.809], [8.348, 3.036, 8.143], [1.243, 9.675, 5.417], [7.349, 4.511, 10.205], [2.804, 7.559, 10.836], [0.204, 8.68, 6.193], [5.13, 7.504, 14.202], [8.668, 0.386, 15.173], [5.695, 10.24, 12.116], [1.526, 8.329, 10.165], [4.457, 6.346, 7.262], [8.336, 2.945, 12.775], [6.27, 6.587, 13.477], [7.862, 9.688, 6.363], [9.864, 2.401, 6.106], [2.239, 6.664, 12.04], [4.021, 10.445, 8.302], [7.293, 3.114, 5.695], [2.915, 6.08, 5.169], [0.27, 3.334, 9.58], [3.371, 5.82, 8.325], [4.822, 3.277, 6.613], [7.117, 3.914, 8.723], [0.331, 0.046, 12.448], [1.555, 5.878, 6.059], [7.404, 6.043, 10.824], [3.652, 4.265, 8.742], [3.831, 10.454, 5.182], [1.917, 5.953, 7.64], [3.85, 1.557, 8.392], [6.113, 4.17, 6.141], [10.2, 0.69, 11.17], [7.345, 6.825, 9.421], [8.833, 4.942, 14.204], [8.908, 6.779, 16.262], [1.891, 1.73, 6.035], [5.171, 9.845, 7.321], [10.662, 2.314, 10.79], [8.015, 0.734, 6.851], [0.844, 2.901, 6.539], [8.975, 6.504, 14.68], [9.223, 9.119, 5.685], [2.683, 10.059, 7.467], [0.941, 3.118, 8.153], [0.259, 9.028, 9.405], [7.751, 8.351, 9.168], [2.395, 0.167, 5.98], [4.182, 8.295, 11.425], [8.574, 0.778, 11.132], [8.362, 2.306, 6.672], [0.281, 0.09, 9.756], [4.749, 7.971, 5.263], [0.517, 7.113, 5.801], [4.431, 6.442, 5.648], [9.249, 8.514, 9.767], [0.293, 8.938, 7.8], [10.298, 4.713, 10.074], [5.069, 9.499, 5.722], [4.938, 9.133, 17.76], [6.675, 1.804, 19.29], [9.426, 0.351, 18.236], [4.185, 8.995, 21.598], [5.303, 7.247, 21.886], [6.668, 0.244, 23.359], [2.673, 7.351, 18.853], [4.184, 5.5, 21.598], [5.3, 0.246, 21.884], [0.916, 4.492, 12.77], [5.537, 5.511, 17.658], [7.966, 8.989, 22.987], [4.185, 1.998, 21.596], [10.764, 7.177, 19.805], [9.436, 5.493, 21.598], [6.712, 1.99, 21.4], [9.11, 0.24, 23.409], [2.77, 9.393, 13.405], [9.465, 7.127, 18.129], [2.718, 8.994, 22.991], [1.816, 5.477, 19.191], [3.861, 3.748, 23.41], [8.615, 5.262, 18.784], [7.684, 7.214, 13.995], [9.11, 3.738, 23.408], [5.3, 3.748, 21.884], [9.115, 7.242, 23.415], [7.963, 1.989, 22.985], [1.353, 5.718, 15.72], [8.059, 3.89, 16.533], [2.751, 2.356, 14.385], [2.715, 1.996, 22.986], [6.709, 5.689, 19.246], [1.419, 3.746, 23.36], [9.437, 8.989, 21.598], [1.525, 8.964, 19.295], [0.439, 3.794, 15.989], [10.554, 7.241, 21.89], [10.55, 3.741, 21.885], [1.466, 8.985, 21.407], [7.965, 5.49, 22.987], [2.66, 0.121, 18.889], [6.261, 9.018, 19.277], [3.867, 7.248, 23.417], [1.76, 2.057, 19.21], [0.43, 5.666, 17.68], [5.383, 1.846, 17.757], [5.381, 0.288, 19.855], [6.714, 8.988, 21.403], [6.673, 7.242, 23.36], [4.459, 3.739, 17.664], [0.418, 3.741, 19.588], [6.669, 3.744, 23.358], [2.715, 5.496, 22.99], [10.832, 1.853, 17.719], [1.462, 1.99, 21.402], [2.888, 5.164, 17.162], [9.642, 3.778, 17.706], [6.713, 5.491, 21.402], [5.202, 3.569, 15.728], [1.463, 5.49, 21.404], [5.828, 3.746, 19.573], [10.776, 0.285, 19.818], [3.861, 0.247, 23.409], [9.435, 1.989, 21.594], [2.069, 7.542, 15.933], [1.424, 7.241, 23.366], [1.419, 0.246, 23.36], [7.783, 10.435, 19.261], [7.252, 3.623, 14.822], [5.437, 7.218, 19.835], [10.551, 0.24, 21.885], [3.957, 0.377, 17.114], [9.559, 4.376, 12.205], [1.404, 1.933, 15.749], [5.8, 2.329, 13.243], [10.256, 0.802, 15.126], [3.532, 4.291, 12.135], [10.52, 6.894, 14.333], [8.266, 10.072, 13.826], [0.876, 9.234, 14.428], [3.004, 3.77, 19.367], [2.196, 0.052, 16.098], [7.645, 7.621, 18.728], [4.852, 10.403, 15.365], [4.3, 3.439, 13.853], [8.496, 2.243, 18.571], [10.472, 8.976, 17.964], [4.14, 7.179, 16.801], [2.871, 2.285, 17.311], [7.705, 1.661, 14.918], [7.414, 1.105, 12.739], [8.433, -0.291, 16.593], [4.585, 9.423, 13.733], [6.041, 5.052, 13.874]]}, "notes_on_the_results": {"known_limit": "Where our DFT code holds a lanthanide's 4f shell in the core, it uses pslibrary's PAW files with an added f projector. That projector was set by agreement with VASP, so a repeat in VASP isn't wholly independent. "}, "run_times": ["melt and quench of 2 cells with the learned potential PET-MAD, 64 runs (167 atoms): 2,151 to 5,577 s each on 4 vCPUs (AMD EPYC, Intel Xeon).", "r²SCAN relaxation in our DFT code, 128 runs (167 atoms): 138 to 775 s each on 16 vCPUs (AMD EPYC, Intel Xeon).", "HSE06 single point in our DFT code, 4 runs (167 atoms): 468 to 963 s each on 16 vCPUs (AMD EPYC, Intel Xeon)."]}